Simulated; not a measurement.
{"kind": "a ferroelectric domain wall's energy and its barrier to moving", "material": "HfO₂", "phase": "the polar orthorhombic phase (Pca2₁), with its long axis a, its polar and spacer layers of oxygen stacked along b, and its polar axis c. Its non-polar parent is taken as the cubic fluorite", "condition": "a bulk crystal strained across its polar axis, by −1% in both directions, with c relaxed, as in a film", "wall": "180° wall on (010), with the tetragonal pattern reversed and the polar layers in register, which is locally Pbca", "domains": "B is A under the operation (a,b,−c) about a cation's site of the cubic fluorite. The tetragonal pattern is the oxygen columns' alternating shift along a.", "route": "As the wall moves, each oxygen stays within its own tetrahedron of cations. A layer at the wall can shear into the monoclinic phase, which may be lower, and isn't counted as a form of this wall.", "method": "Plane-wave PAW DFT at 0 K, with no applied field and no zero-point energy, in our DFT code, whose builds are named with the runs below. The main method is r²SCAN+rVV10, on whose forces the structures were relaxed. The periodic cell has 132 sites and two walls, and is 55 Å long. Its first two vectors are the single domain's, and its third was free, under that domain's own stress, so that the energies are enthalpies. The two domains were joined at a plane and relaxed, from 1 start. The learned potential PET-MAD then relaxed 15 shaken or shifted copies of one wall, and found no other low form that passed our tests, which bar a sheared one. The step is a climbing elastic band of 11 images, on which one wall moves by 4.97 Å to its next like place, everywhere at once. PET-MAD relaxed 4 starting paths, and DFT 2 of them, with steps that the potential proposed. The barrier counts from the wall's own form, and a band can pass a monoclinic layer that lies lower than its images show. For those starts and steps, a rough term for long-range electric fields was added to the potential. All that was done again in r²SCAN and PBEsol, each from its own relaxed crystal. The values in LDA and HSE06 are single points on the main method's structures, stretched to each one's own lattice, which tend to agree better than separate relaxations would. Our DFT code's energies are on a 4×4×1 k-mesh through Γ, where the relaxations had it shifted, at a cutoff of 540 eV (510 in HSE06). Its search for lower electronic states was on for each of those points, which were closed shells, without spin. A real wall moves far more easily, by small nuclei and with the help of heat.", "numerical_checks": "In a few early wurtzites and PbTiO₃, VASP's wall energies and barriers on the same structures lay within 3% of these. In 19 walls a search three times as wide changed no energy by over 0.1%, and lowered no barrier by over 3.4 mJ/m² (7%). In short cells of 17 wurtzites and PbTiO₃ the RPA's wall energies lay 3 to 14% over r²SCAN's, and its barriers within 9%. In AgI, CuI and CuBr its energies were 25 to 290% higher, and its barriers up to 41%. In nine fluorites its energies lay within 3%, but for the Pbca wall's, which were about 10 mJ/m² (35 to 71%) lower, and its barriers were up to 54% higher. In longer cells GaN's values moved by under 1%, and the energy and barrier of PbTiO₃'s 90° wall by 1.5 and 11%.", "series": ["The 180° wall on (010), with the tetragonal pattern reversed and the polar layers in register, which is locally Pbca, moving so that each oxygen stays within its own tetrahedron of cations, in bulk HfO₂ that is strained across its polar axis, changing the biaxial strain"], "lab_check": "No measured wall energy, barrier or binding energy was found for HfO₂ or ZrO₂, so these values are unchecked. Of the first twelve 180° walls calculated in Hf₀.₅Zr₀.₅O₂, the main method's lowest is the one that is locally Pbca, which is the one that has been imaged (PMC8814215). That is a weak test, since earlier calculations agree. A preprint's line scans find more La at two of HfO₂'s walls than in the domains (arXiv:2603.15041), and our mark, set beforehand, was that La paired with a vacancy binds by over 0.05 eV at more than half of the walls. It does so at four of the six that were calculated, one of them by only 0.07 eV, and the other two give no binding, since the vacancy hops. That too is weak, as it tests only a sign, and our rule for telling a hop was settled after those runs.", "wall_energy_mJ_per_m2": {"r²SCAN+rVV10": -58.6, "r²SCAN": -48.9, "PBEsol": -49.8, "LDA": -55.9, "HSE06": -41.9}, "barrier_to_one_step_mJ_per_m2": {"r²SCAN+rVV10": 563.0, "r²SCAN": 544.6, "PBEsol": 510.3, "LDA": 527.7, "HSE06": 506.8}, "agreement": "The methods agree on the sign of the wall's energy, and span 28% of the largest value. The methods agree on the sign of the barrier, and span 10% of the largest value.", "frame": "The wall lies in the xy plane, with the domain A above it and B below, and a step moves it upwards, so that B grows. From the non-polar parent, A's cations are shifted against its anions towards +x, and B's towards −x, and at a 90° wall both towards +z as well. A row is a line of atoms along x.", "in_r²SCAN+rVV10": {"single_domain": {"lattice_Å": {"a": 5.179, "b": 4.967, "c": 5.076}, "tensile_stress_GPa": {"a": -5.3, "b": -5.1, "c": 0.0}, "change_of_polarisation_as_the_wall_passes_by_Berry_phases_µC_per_cm2": 114.3}, "expansion_across_the_wall_pm": -3, "offset_of_A's_cation_lattice_from_B's_along_x_and_y_pm": [-9, 0], "rows_across_the_wall": {"columns": "element, height above the wall (Å), shift along x (Å) from the middle of its four cations in the cubic parent", "rows": ["O -7.5 0.588", "O -7.5 0.590", "O -5.0 0.000", "O -5.0 -0.001", "O -2.5 0.610", "O -2.5 0.621", "O 0.0 0.015", "O 0.0 -0.015", "O 2.5 -0.621", "O 2.5 -0.610", "O 5.0 0.001", "O 5.0 0.000", "O 7.5 -0.591", "O 7.5 -0.588"]}, "bonds_and_charges": {"about": "An ion's neighbours are the counter-ions within 1.27 times the mean of its three shortest bonds.", "in_a_domain": {"O": {"least_and_most_Bader_charge": [-1.37, -1.36]}, "Hf": {"ions_by_number_of_neighbours": {"7": 4}, "shortest_mean_longest_bond_Å": [2.019, 2.134, 2.212], "least_and_most_Bader_charge": [2.73, 2.73]}}, "within_2.9_Å_of_the_wall": {"O": {"least_and_most_Bader_charge": [-1.37, -1.36]}, "Hf": {"ions_by_number_of_neighbours": {"7": 4}, "shortest_mean_longest_bond_Å": [2.019, 2.132, 2.202], "least_and_most_Bader_charge": [2.73, 2.73]}}, "the_same_at_the_top_of_the_step": {"O": {"least_and_most_Bader_charge": [-1.38, -1.34]}, "Hf": {"ions_by_number_of_neighbours": {"7": 2, "8": 2}, "shortest_mean_longest_bond_Å": [2.017, 2.17, 2.51], "least_and_most_Bader_charge": [2.72, 2.76]}}}, "step": {"wall's_area_in_the_cell_Å2": 26.3, "images'_energies_meV": [0, 43, 319, 714, 924, 598, 284, 595, 924, 717, 323, 46, 0], "share_of_the_step's_dipole_by_formal_charges": [0.0, 0.02, 0.12, 0.23, 0.36, 0.49, 0.5, 0.51, 0.64, 0.77, 0.88, 0.98, 1.0], "furthest_move": "O, by 1.80 Å", "order": "The cell's 2 moving rows go one after another.", "field_that_would_tilt_every_image_below_the_start_to_first_order_MV_per_cm": 34.0}}, "in_r²SCAN": {"lattice_Å": {"a": 5.194, "b": 4.98, "c": 5.09}, "tensile_stress_GPa": {"a": -5.0, "b": -5.0, "c": 0.0}, "change_of_polarisation_as_the_wall_passes_by_Berry_phases_µC_per_cm2": 110.9}, "in_PBEsol": {"lattice_Å": {"a": 5.176, "b": 4.967, "c": 5.075}, "tensile_stress_GPa": {"a": -5.0, "b": -4.8, "c": 0.0}, "change_of_polarisation_as_the_wall_passes_by_Berry_phases_µC_per_cm2": 114.8}, "band_edges": {"about": "On the k-mesh, with the potentials lined up in the middles of the domains.", "r²SCAN+rVV10": {"gap_of_a_single_domain_eV": 4.994, "gap_of_the_cell_with_walls_eV": 4.914, "shifts_of_its_valence_and_conduction_edges_eV": [-0.01, -0.09]}, "HSE06": {"gap_of_a_single_domain_eV": 6.13, "gap_of_the_cell_with_walls_eV": 6.049, "shifts_of_its_valence_and_conduction_edges_eV": [-0.01, -0.09]}}, "structure_in_r²SCAN+rVV10": {"about": "The atoms within 5.5 Å of the plane where the domains were joined, in Å.", "cell": [[5.076, 0.0, 0.0], [0.0, 5.179, 0.0], [0.0, 0.0, 54.577]], "atoms": ["O 1.315 1.354 -4.736", "O 3.853 1.235 -4.736", "O 1.314 3.946 -5.174", "O 3.852 3.822 -5.174", "Hf 0.048 2.764 -3.807", "Hf 2.586 -0.175 -3.807", "O 1.919 0.651 -2.083", "O 4.457 1.938 -2.083", "O 1.929 3.244 -2.864", "O 4.468 4.524 -2.864", "Hf 0.031 0.179 -1.140", "Hf 2.569 2.410 -1.139", "O 1.287 1.356 0.233", "O 3.825 1.233 0.233", "O 1.257 3.823 -0.236", "O 3.795 3.945 -0.236", "Hf -0.025 2.769 1.136", "Hf 2.513 -0.179 1.136", "O 0.615 1.935 2.861", "O 3.153 0.654 2.861", "O 0.625 4.527 2.079", "O 3.163 3.241 2.079", "Hf -0.042 0.174 3.804", "Hf 2.496 2.415 3.804", "O 1.230 1.232 5.171", "O 3.768 1.357 5.171", "O 1.229 3.824 4.732", "O 3.767 3.944 4.732"]}, "run_times": ["r²SCAN+rVV10 relaxation of the unit cell in our DFT code, with starts or steps proposed by the learned potential PET-MAD, and its Berry phases, 2 runs (12 atoms): 73 to 95 s each on 8 vCPUs (AMD EPYC).", "r²SCAN+rVV10 relaxations and elastic bands of a clean wall in our DFT code, with starts or steps proposed by the learned potential PET-MAD and a rough term for long-range fields, 2 runs (132 atoms): 11,656 to 18,279 s each on 16 vCPUs (AMD EPYC).", "r²SCAN+rVV10 single points in our DFT code, with a search for lower electronic states (132 atoms): 1,550 s on 16 vCPUs (Intel Xeon).", "LDA relaxation of the unit cell in our DFT code, with starts or steps proposed by the learned potential PET-MAD, and its Berry phases, 2 runs (12 atoms): 55 to 97 s each on 8 vCPUs (AMD EPYC).", "LDA single points in our DFT code, with a search for lower electronic states (132 atoms): 235 s on 16 vCPUs (AMD EPYC).", "HSE06 relaxation of the unit cell in our DFT code, with starts or steps proposed by the learned potential PET-MAD, 2 runs (12 atoms): 63 to 91 s each on 8 vCPUs (AMD EPYC).", "HSE06 single points in our DFT code, with a search for lower electronic states (132 atoms): 165 s on one H100.", "r²SCAN relaxation of the unit cell in our DFT code, with starts or steps proposed by the learned potential PET-MAD, and its Berry phases, 2 runs (12 atoms): 61 to 95 s each on 8 vCPUs (AMD EPYC).", "r²SCAN relaxations and elastic bands of a clean wall in our DFT code, with starts or steps proposed by the learned potential PET-MAD and a rough term for long-range fields, 2 runs (132 atoms): 17,898 to 24,164 s each on 16 vCPUs (AMD EPYC, Intel Xeon).", "r²SCAN single points in our DFT code, with a search for lower electronic states (132 atoms): 1,153 s on 16 vCPUs (AMD EPYC).", "PBEsol relaxation of the unit cell in our DFT code, with starts or steps proposed by the learned potential PET-MAD, and its Berry phases, 2 runs (12 atoms): 63 to 70 s each on 8 vCPUs (AMD EPYC).", "PBEsol relaxations and elastic bands of a clean wall in our DFT code, with starts or steps proposed by the learned potential PET-MAD and a rough term for long-range fields, 2 runs (132 atoms): 12,159 to 22,831 s each on 16 vCPUs (AMD EPYC, Intel Xeon).", "PBEsol single points in our DFT code, with a search for lower electronic states (132 atoms): 436 s on 16 vCPUs (Intel Xeon)."]}